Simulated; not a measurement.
{"formula": "Ca3SbAs", "space_group": "Pmmn", "property": "Bader charges", "method": {"name": "r²SCAN+rVV10, with Bader's analysis of the density", "program": "our DFT code", "known_error": "In our tests on over 100 crystals, our DFT code's and VASP's mean charges of an element differed by 0.01 e in the median, and by about 0.3 e at most, in perchlorates, where our DFT code's match a calculation with all the electrons."}, "notes": ["A Bader charge is not an oxidation state: in a salt it's usually smaller, and in an alloy it also counts how the atoms share the space.", "Our own script averages the atoms' charges, and gives any maximum of the density on a bond between two like atoms of a non-metal or metalloid to those atoms.", "The values leave out spin–orbit coupling.", "The remaining notes are on the crystal's structure and ground state.", "Without spin–orbit coupling, a narrow gap in r²SCAN+rVV10 of a compound of Sb, Te, Hg or Tl can be too wide as well as too narrow."], "structure": {"origin_choice": 2, "cell": {"a": 4.525, "b": 7.194, "c": 9.097}, "sites": [["Ca", "2a", 0.25, 0.25, 0.0707], ["Ca", "4e", 0.25, 0.0124, 0.6632], ["Sb", "2b", 0.25, 0.75, 0.1505], ["As", "2a", 0.25, 0.25, 0.3941]], "relaxed_in": "r²SCAN+rVV10", "starting_structure": "a calculated one from the Alexandria database"}, "values": {"mean_charges_e": {"Ca": 1.39, "Sb": -2.08, "As": -2.1}, "mean_basin_volumes_Å3": {"Ca": 15.8, "Sb": 56.8, "As": 43.9}}, "ground_state": {"method": "r²SCAN+rVV10", "program": "our DFT code", "energy_above_hull_meV_per_atom": 6, "magnetic_order": "none"}, "run_times": {"this_property": ["Our DFT code, r²SCAN+rVV10 single point with Bader charges (10 atoms, 120 k-points): 22 s on 4 vCPUs (AMD EPYC)."]}}